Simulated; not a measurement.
{"formula": "Bi3O2Se3", "space_group": "I4/mmm", "property": "lattice thermal conductivity", "of": {"temperature_K": 300}, "method": {"name": "harmonic phonons by finite displacements in r²SCAN+rVV10", "program": "Our DFT code for the forces and phonopy 4.13 for the interpolation, with our own scripts for the force constants and sums", "known_error": "In our tests of r²SCAN, 11 of 136 crystals with a measured structure had an imaginary mode, and in 7 crystals whose lowest mode was at 20i to 73i cm⁻¹, VASP's lay within 9 cm⁻¹ of it."}, "notes": ["Wavevectors q are in the reciprocal axes of the conventional cell.", "The vibrations are calculated without spin–orbit coupling, which can shift them with such heavy atoms.", "The remaining notes are on the crystal's structure and ground state.", "The ground state's two gaps alone don't show whether spin–orbit coupling has inverted the bands.", "Without spin–orbit coupling, the gap in r²SCAN+rVV10 of a compound of Pb, Bi or Po can be far wider than the real one, as it is in PbTe and Bi₂Te₃.", "With spin–orbit coupling a gap in r²SCAN+rVV10 is usually too narrow, unless the bands are inverted, so it needn't be nearer the real one than the gap without."], "values": {"conductivity_W_per_m_K": null}, "structure": {"cell": {"a": 4.017, "c": 44.73}, "sites": [["Bi", "4e", 0, 0, 0.0579], ["Bi", "4e", 0, 0, 0.2049], ["Bi", "4e", 0, 0, 0.3869], ["O", "8g", 0, 0.5, 0.0856], ["Se", "4e", 0, 0, 0.146], ["Se", "4e", 0, 0, 0.2825], ["Se", "4e", 0, 0, 0.4738]], "relaxed_in": "r²SCAN+rVV10", "starting_structure": "a calculated one, made by putting other elements into a structure from the Materials Project or the Crystallography Open Database and relaxing it with the learned potential PET-OMat"}, "ground_state": {"method": "r²SCAN+rVV10", "program": "our DFT code", "energy_above_hull_meV_per_atom": 39, "magnetic_order": "none"}, "notes_on_the_results": {"notes": ["No conductivity was calculated, since the Boltzmann equation needs every phonon to be real.", "There are imaginary modes at 2 of the 4 wavevectors that were calculated. The lowest calculated mode is 10i cm⁻¹ at the zone-boundary point q = (0, 0, 1). It has 81% of its kinetic energy on Bi and 16% on Se, and moves the atoms mostly perpendicular to c. Bi moves furthest. So the crystal would probably distort at 0 K, unless zero-point motion prevents it. Heat can make such a structure stable, which harmonic phonons can't show."]}, "run_times": {"this_property": ["Our DFT code, r²SCAN+rVV10 single point, 46 runs: from 16 s (16 atoms, 200 k-points) to 4.4 min (32 atoms, 100 k-points) on 16 vCPUs, summing to 92 min.", "Our DFT code, r²SCAN DFPT permittivity and Born charges with their ground state (16 atoms, 121 k-points, 225-point k-mesh for the density and further k-points of its own for the field's response): 1.7 min on 16 vCPUs (AMD EPYC).", "phonopy, phonon spectrum and thermal properties from given force constants (16 atoms): 5 s on 4 vCPUs (AMD EPYC).", "phonopy, phonon density of states from given force constants (16 atoms): 3 s on 4 vCPUs (AMD EPYC).", "Together these used 25 vCPU-hours."]}}